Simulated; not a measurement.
{"formula": "NaCeMoO4", "space_group": "Imma", "property": "refractive index and optical absorption", "method": {"name": "r²SCAN+U by independent particles, moved to HSE06's gap, without excitons, local fields, phonons or spin–orbit coupling", "program": "dft", "known_error": "We have no test on magnets, and in our tests on 54 other crystals with direct gaps over 1.2 eV, it missed the refractive index measured below the gap by 3% on average."}, "notes": ["In a magnet one shift for all transitions is crude, and those within an ion's own shell, which colour many such crystals, are missing. r²SCAN+U misplaces the f levels of Ce, so the transitions from or to them are unreliable.", "The onsets share the error of HSE06's gap. In our one test on a magnet of a 4d or 5d metal HSE06's gap was about 2 eV wider than the measured one, and in 44 magnetic insulators of 3d metals it missed by 0.7 eV on average.", "Coordinates of k are in the reciprocal axes of the conventional cell.", "The remaining notes are on the crystal's structure and ground state.", "The gap in r²SCAN+U may be too narrow, but a U on Mo or W can also open a gap in a crystal that is really a metal.", "r²SCAN+U can choose the wrong magnetic order, or give one to a crystal that really has none."], "caution": "Some of these results are doubtful; see the notes after them.", "values": {"refractive_index_at_long_wavelengths": 2.15, "electronic_permittivity": 4.63, "refractive_index_at_589_nm": 2.51, "refractive_index_at_589_nm_by_polarisation": {"along a": 2.34, "along b": 2.55, "along c": 2.64}, "birefringence_at_long_wavelengths": 0.141, "birefringence_at_589_nm": 0.296, "abbe_number": null, "onset_of_direct_absorption_at_1_per_μm_eV": 2.06, "onset_above_band_gap_eV": 0.12, "onset_of_direct_absorption_at_10_per_μm_eV": 2.44, "direct_absorption_at_589_nm_per_μm": 1.1, "efficiency_of_an_ideal_solar_cell_0.5_μm_thick_by_direct_absorption_percent": 18.7}, "structure": {"cell": {"a": 6.386, "b": 7.114, "c": 9.216}, "sites": [["Na", "4e", 0, 0.25, 0.6298], ["Ce", "4a", 0, 0, 0], ["Mo", "4c", 0.25, 0.25, 0.25], ["O", "8h", 0, 0.046, 0.241], ["O", "8i", 0.2197, 0.25, 0.0183]], "relaxed_in": "r²SCAN+U (U = 1 eV on Ce and 2.7 eV on Mo)", "starting_structure": "a calculated one from the Alexandria database"}, "ground_state": {"method": "r²SCAN+U", "program": "dft", "energy_above_hull_meV_per_atom": 121, "magnetic_order": "antiferromagnetic"}, "notes_on_the_results": {"notes": ["Every transition is moved up by 0.69 eV, which makes the least direct gap 1.96 eV, as in HSE06. That is also its band gap, to within 0.02 eV.", "The transition across r²SCAN+U's least direct gap, at the zone-boundary point k = (0, 0, 1), is forbidden or nearly so: its Kane energy 2|p|²/m is under 0.01 eV. No transition at that point up to 3.0 eV higher has a mean Kane energy of 1 eV.", "Some polarisation reaches 1 per μm at 2.03 eV, and at 2.22 eV all of them do, a spread of 0.19 eV. By axis, it is first reached at 2.22 eV along a, 2.13 eV along b and 2.03 eV along c. In between, the strongest absorption falls back to 1.6 per μm, at 2.14 eV.", "Up to 9 eV, the mean ε₂, smoothed by 0.1 eV, has peaks of 5.4 at 2.8 eV and 3.5 at 5.2 eV.", "Light of 589 nm lies above the direct gap, so the index there is the real part of a complex one, which we haven't tested and which can change fast with the wavelength. The mean index rises by 0.3050 from 656 to 486 nm, for an Abbe number of 5.0, which doesn't count, since the crystal absorbs at or near those wavelengths.", "Sunlight (AM1.5G) offers 15.9 mA/cm² above the band gap of 1.94 eV, of which a film 500 nm thick on a mirror, with no reflection at its front, absorbs 12.4. With only the radiative loss of a perfect absorber with that gap, a film's efficiency would be 18.7%.", "HSE06 can hold up moments and open a false gap in a compound of a 4d or 5d metal that is really a metal, as many ruthenates and molybdates are.", "The remaining notes are on the crystal's structure and ground state.", "A U works against bonds between atoms of Mo or W, and favours moments in their place. In this crystal, atoms of Mo or W have moments, and their polyhedra share edges or faces. Not all such neighbours really bond. But if these do, their moments, their couplings and the gap may be false, and a form with shorter bonds may be more stable. An oxide may also seem much more stable than it is: of 36 with such moments, the U lowered the energy above the hull in 28, and by over 100 meV per atom in 11."]}, "run_times": {"this_property": ["HSE06 single point with band energies (14 atoms, 45 k-points, bands at 6 k-points, spin-polarised): 3.7 min on 16 vCPUs (Intel Xeon).", "r²SCAN+U single point with independent-particle optics, 2 runs (14 atoms, 192 k-points, spin-polarised): 34 s (1 k-point for the optics, 53 empty bands) and 11 min (79 empty bands, k·p interpolation between the k-points) on 16 vCPUs (Intel Xeon).", "Together these used 4.0 vCPU-hours."]}}